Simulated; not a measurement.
{"formula": "V6O5F19", "space_group": "P1", "property": "magnetic ground state among collinear orders", "method": {"name": "r²SCAN+U+rVV10 (U = 1 eV on V)", "program": "dft", "known_error": "On oxides and halides with a U in our tests, it told rightly whether a magnet has a net moment or is an antiferromagnet in 158 of 184, missed measured ordered moments by 0.3 μB on average, and gave an order to 10 of 11 that really have none. Its competing phases and elements may have used any of our builds. Put on one zero, their energies agreed within 0.13 meV per atom in nine of ten, but about one magnetic run in fifty ended in another state."}, "notes": ["The moments are spins alone, and a site's is that within a sphere whose radius is about 0.4 of its atom's shortest bond.", "A label such as V2 counts that element's sites, in the structure's order.", "In our tests on five chlorides and bromides, the gap in r²SCAN with a U was up to 1.5 eV too narrow. We have tested no fluoride, whose gap may be several eV too narrow.", "A U can give moments to a compound with one d electron that really has none, as it does the metal SrVO₃, and VO₂, whose ions really pair."], "caution": "Some of these results are doubtful; see the notes after them.", "values": {"magnetic_order": "antiferromagnetic", "kind_of_order_is_decided_in_this_method": true, "net_moment_μB_per_formula_unit": 0.0, "site_moments_μB": {"V2": [0.74, -0.74], "F3": [0.04, -0.04], "F14": [0.03, -0.03], "F19": [0.04, -0.04]}, "list_of_orders": [{"order": "the ground state's order (spins opposed in all of the V2–V2 pairs at 5.51 Å and none at 12.14 Å)", "energy_meV_per_magnetic_atom": -2.3}, {"order": "spins opposed in all of the V2–V2 pairs at 5.51 Å and all at 12.14 Å", "energy_meV_per_magnetic_atom": -2.3}, {"order": "spins opposed in half of the V2–V2 pairs at 5.51 Å and all at 12.14 Å", "energy_meV_per_magnetic_atom": -1.2}, {"order": "spins opposed in half of the V2–V2 pairs at 5.51 Å and none at 12.14 Å", "energy_meV_per_magnetic_atom": -1.2}, {"order": "parallel spins", "energy_meV_per_magnetic_atom": 0}]}, "structure": {"cell": {"a": 5.505, "b": 5.507, "c": 12.14, "alpha": 76.87, "beta": 89.38, "gamma": 87.35}, "sites": [["V", "1a", 0, 0, 0], ["V", "1a", -0.0109, 0.2305, 0.3341], ["V", "1a", 0.4604, 0.7014, 0.3342], ["V", "1a", 0.4581, 0.0473, 0.6665], ["V", "1a", 0.5542, 0.5075, 1.0001], ["V", "1a", 0.958, 0.5478, 0.6666], ["O", "1a", 0.2624, 0.5007, 0.3343], ["O", "1a", 0.2659, 0.8465, 0.6666], ["O", "1a", 0.7529, 0.709, 1.0003], ["O", "1a", 0.764, 0.3486, 0.6668], ["O", "1a", 0.789, 0.2113, 0.9995], ["F", "1a", 0.0159, 0.9854, 0.8584], ["F", "1a", 0.0194, 0.6664, 0.524], ["F", "1a", 0.027, 0.3323, 0.1895], ["F", "1a", 0.2524, 0.9827, 0.3354], ["F", "1a", 0.251, 0.3307, 0.6648], ["F", "1a", 0.2731, 0.6784, 0.0008], ["F", "1a", 0.2622, 0.1664, 0], ["F", "1a", 0.5213, 0.4951, 0.8591], ["F", "1a", 0.5241, 0.1615, 0.524], ["F", "1a", 0.5144, 0.8299, 0.1923], ["F", "1a", 0.519, 0.6848, 0.4761], ["F", "1a", 0.5229, 0.3518, 0.1409], ["F", "1a", 0.5183, 0.0241, 0.8091], ["F", "1a", 0.7643, 0.0076, 0.3337], ["F", "1a", 0.7456, 0.4962, 0.3327], ["F", "1a", 0.7527, 0.8307, 0.6685], ["F", "1a", 1.0141, 0.8461, 0.1419], ["F", "1a", 1.0252, 0.5179, 0.809], ["F", "1a", 1.0226, 0.1916, 0.4788]], "relaxed_in": "r²SCAN+U+rVV10 (U = 1 eV on V)", "starting_structure": "a calculated one from the Materials Project"}, "ground_state": {"method": "r²SCAN+U+rVV10", "program": "dft", "energy_above_hull_meV_per_atom": 19}, "notes_on_the_results": {"notes": ["By their coarse meshes of k-points, the list's energies can be several meV off.", "The crystal's relaxation moved far from the starting structure.", "Spins are opposed in all of the V2–V2 pairs at 5.51 Å and in none at 7.61 Å. The spins form alternating (111) layers, 3.9 Å apart.", "This is the lowest state found from 13 collinear starts. The list's distances and energies, per magnetic atom, are from rougher runs with fewer k-points, on the structure relaxed from parallel spins. With the two compared states relaxed and with the full k-points, this state lies 2.3 meV per magnetic atom below parallel spins. The list leaves out further states, from 0.0 up. The atoms that count as magnetic here are 1/6 of the V.", "The electrons with a U may settle in several states, and this is the lowest that a search found in this cell."]}}